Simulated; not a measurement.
{"formula": "Tb6CoTe2", "space_group": "Pmc2_1", "property": "altermagnetism and spin splitting", "method": {"name": "r²SCAN+rVV10", "program": "our DFT code", "known_error": "Its classing of a given order agreed with a second analysis for all 137 antiferromagnets in our tests, so it is as sure as the calculated order and structure."}, "notes": ["These values belong to the calculated collinear order, which may well not be the real one, and another order would have others.", "The class leaves out the moments of the 4f electrons that are held in the core, and so holds only while those have no order of their own.", "The values leave out spin–orbit coupling.", "The remaining notes are on the crystal's structure and ground state.", "Tb is calculated as trivalent, with its 4f electrons held in the core, so their moment and levels are left out. Its PAW file is pslibrary's, regenerated with an added f projector that was set by agreement with VASP.", "The ground state's values with spin–orbit coupling are our DFT code's without it, plus the changes that VASP finds in r²SCAN, since our DFT code can't add it with our PAW files that hold 4f electrons in the core.", "r²SCAN+rVV10 can give a metal moments that are too large, or that the real one lacks, and can choose the wrong order."], "structure": {"cell": {"a": 3.925, "b": 14.325, "c": 8.395}, "sites": [["Tb", "2a", 0, 0.0448, 0], ["Tb", "2a", 0, 0.2498, 0.3856], ["Tb", "2a", 0, 0.4451, 0.9805], ["Tb", "2b", 0.5, 0.1357, 0.6788], ["Tb", "2b", 0.5, 0.2459, 0.0251], ["Tb", "2b", 0.5, 0.3687, 0.6621], ["Co", "2a", 0, 0.2699, 0.8058], ["Te", "2b", 0.5, 0.0825, 0.2952], ["Te", "2b", 0.5, 0.4164, 0.2832]], "relaxed_in": "r²SCAN+rVV10", "starting_structure": "a calculated one from the Materials Project"}, "values": {"is_altermagnet_without_4f_moments": false, "largest_spin_moment_within_a_sphere_without_4f_moments_μB": 0.79}, "ground_state": {"method": "r²SCAN+rVV10", "program": "our DFT code", "energy_above_hull_meV_per_atom": 6, "magnetic_order_without_4f_moments": "antiferromagnetic"}, "notes_on_the_results": {"notes": ["In the calculated order, spins are parallel out to 8.75 Å, and opposed in all of the Co–Co pairs at 8.80 Å and in none at 9.27 Å. The real crystal's pattern can be another.", "It isn't an altermagnet, since a translation takes one spin's atoms to the other's, which makes the two spins' bands the same at every k-point. None of the orders that were searched is one.", "The remaining notes are on the crystal's structure and ground state.", "The crystal's relaxation began in space group P-62m with 9 atoms in the primitive cell, and didn't keep that symmetry.", "Its lanthanide's own metal may have a lower magnetic order or stacking than we have counted, which could raise the energy above the hull slightly."]}}